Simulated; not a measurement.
{"property": "core-level binding energies and their shifts (XPS)", "surface": "bare monoclinic HfO₂(-111)", "species": "SiMe2Cl2 (dichlorodimethylsilane), after a reaction on the surface. It is split into C2H6ClSi (bonded to the surface's Hf and O) and Cl (bonded to the surface's Hf). Within the adsorbate 1 Si–Cl bond opened.", "structure_from": "r²SCAN+rVV10 in our DFT code relaxed it, after a search with a learned potential. That search was for the whole adsorbate and met this product on the way, so other products may lie lower, and the barrier to it wasn't calculated. In that functional it lies at -2.85 eV from the clean slab and the free adsorbate.", "series": ["Core levels of the products of the adsorption of the methylchlorosilanes on bare monoclinic HfO₂(-111), changing the number of Cl", "Core levels of the products of the adsorption of SiMe2Cl2 on bare oxides, changing the oxide", "Core levels of the products of the adsorption of SiMe2Cl2 on monoclinic HfO₂(-111), changing how the surface is ended"], "slab": "The slab was cut from the bulk crystal, with 3 trilayers, of which the lowest is held. Its back is bare and relaxed. Here its cell has 72 O, 36 Hf, Si, 2 C, 6 H and 2 Cl in all, on 1.31 nm², which makes 0.76 of the added species per nm².", "definition": "A binding energy is the energy that takes one electron out of that atom's core shell, with the other electrons relaxed and the nuclei held, as in the main line of an X-ray photoelectron spectrum (XPS). It counts from the clean face's vacuum level, with the substrate's own lines held where they are on the clean face, as spectra are aligned in practice. A measured spectrum counts from the sample's Fermi level, and so lies several eV lower, so it's the distances between the lines here, the substrate's included, that compare with one. A shift is this line less the other, so that a positive one is a higher binding energy. Its initial-state part is the change in the depth of the shell's Kohn–Sham level without a hole, and its final-state part is the rest, which is negative where the hole is better screened. Satellites, multiplets and vibrations are left out.", "method": "Plane-wave PAW DFT in VASP 6.6.1, in r²SCAN, HSE06 and PBEsol, all on that one structure, with a cutoff of 450 eV, real-space projectors, Gaussian smearing of 0.05 eV, the Γ point, and the Coulomb kernel cut off across the vacuum. The PAW files are O, Hf_sv_GW, Si_GW, C, H and Cl_GW. Each energy is the difference of two self-consistent total energies, with and without the hole (ΔSCF). The hole is spherical and has no spin, and the rest of the core is frozen. The runs have no spin. The electron leaves the slab. Our own classical correction turns the thin slab, with a hole in every cell, into a thick solid with one hole. It treats the hole as a charge in a layered dielectric (after Komsa and Pasquarello, Phys. Rev. Lett. 110, 095505, 2013), whose permittivity is the slab's own answer to a field in r²SCAN. With a hole the bands' fillings are held, with few or no empty bands, so VASP's warnings of too few bands and of their order are expected. The energy is minimised until a step gains under 3 meV, or for at most 16 steps (twice, if those still gain over 30), in PBEsol from the ground state's orbitals, and then in each other functional from the last one's. That aims at the state which grows out of the ground state, though where the hole pulls an empty level down, electrons can drift into it. Charges are Bader's, from critic2, and count the hole's own. They're only a rough guide to a shift, since a hole makes its atom's basin swell, and the border between two atoms of one element moves easily. So a species' gain of Bader electrons overstates what the hole draws from the slab, most of all where its atom is bonded to the surface. A bond here is a distance within about 0.4 Å of the sum of two covalent radii. For H that is 0.3 Å, so a line's fragment may be named without an H that bridges to the surface.", "scale": "The calculation gives only differences, so each functional is made to match one measured line of each element, which no shift depends on: Si 2p3/2 at 107.1 eV in SiH4 gas (our estimate from the 107.3 eV that Ozaki et al., 2016 give for Si 2p, which we take for the doublet's centre); Cl 2p3/2 at 207.39 eV in HCl gas (as given by Beach, 1985); C 1s at 290.84 eV in CH4 gas (as given by Wang and Chong, 2025); Hf 4f7/2 at 14.2 eV from the Fermi level in hafnium (as given by the X-Ray Data Booklet), with HSE06 made to match r²SCAN on HfCl4 gas instead; O 1s at 539.9 eV in H2O gas (as given by Ozaki et al., 2016). ", "known_errors": "Our lab check was on OH, water and small molecules on oxides, half of them on TiO₂. r²SCAN missed 14 measured shifts between two lines of one element in one sample by 0.30 eV on average, or 11% of their mean size (HSE06 by 0.31 eV and PBEsol by 0.29 eV), and by 1.1 at most, and had the right sign in 14 of the 14 of 0.2 eV or more. It missed 4 distances between lines of unlike elements by 0.34 eV on average, or 0.16% (HSE06 by 0.26 eV and PBEsol by 0.53 eV), and by 0.5 at most. That met our own marks. It had no case like this one, with such a species on this sort of substrate, so these values' errors may be larger. A transition metal's own line in a compound is less sure: r²SCAN missed 6 measured shifts of Ti, Cr, Fe and Co between gases by 0.45 eV on average, or 18% (HSE06 by 0.30 eV). The scale of Hf is set in a metallic crystal, and carries over to other materials less well. On such scales r²SCAN's binding energies of gases were off from measurements by -0.1 to +0.1 eV for Sn, -1.2 to -0.3 eV for Ti, -1.1 to -0.3 eV for Cr, +0.3 to +0.4 eV for Fe and +0.2 to +0.9 eV for Co (at most 0.3%), and no other element was tested. A distance between such a line and another element's has that error too, and shifts between like compounds should be surer. On the molecules by which we chose the PAW files, r²SCAN's shifts differed on average from those of all-electron PySCF, whose whole core relaxes, by 0.18 eV for Si (7%; 6 molecules; 0.11 eV in the final-state part alone), 0.09 eV for Cl (3%; 7 molecules; 0.03 eV in the final-state part alone), 0.05 eV for C (1%; 10 molecules; 0.03 eV in the final-state part alone), 0.04 eV for Hf (2%; 3 molecules; 0.25 eV in the final-state part alone) and 0.03 eV for O (2%; 8 molecules; 0.05 eV in the final-state part alone). In tests on a few insulators and semiconductors, a line moved by 0.03 eV on average and 0.16 at most with the holes twice as far apart, at the same coverage (21 holes, in PBEsol); by 0.03 eV on average and 0.10 at most with a thicker slab (9 holes, in PBEsol); by 0.01 eV on average and 0.08 at most with a finer k-mesh (15 holes, in PBEsol); by 0.03 eV on average and 0.13 at most with a cutoff of 600 eV and exact projectors (9 holes, in r²SCAN). Between our thin slabs of one compound, the distance of the substrate's own lines from each other varies by up to about 0.4 eV (0.7 in SrTiO₃). No shift of a surface species from a free molecule was checked against measurements, and such a one also has the error of the face's vacuum level. The lines are for this coverage, and include the field of the species in the other cells. In three PBEsol tests outside metals, a quarter of the coverage moved a line by 0.14 to 0.37 eV, or 14 to 27% of the species' change to the vacuum level. A line also depends on its structure: bonds 0.02 Å shorter moved one molecule's Hf 4f by 0.22 eV.", "substrate": {"about": "Its own lines are of a hole on one atom near the clean slab's middle, which is only 4 Å under its outermost atoms, moved by their initial-state shifts to the mean of that element's atoms there.", "binding_energy_eV": {"Hf 4f7/2": {"r²SCAN": 21.57, "HSE06": 21.54, "PBEsol": 21.24}, "O 1s": {"r²SCAN": 535.48, "HSE06": 535.48, "PBEsol": 535.65}}, "standard_deviation_of_those_atoms'_levels_in_r²SCAN_eV": {"Hf": 0.1, "O": 0.33}, "electronic_permittivity_in_the_slab's_middle_in_r²SCAN": 4.5, "change_of_the_vacuum_level_from_the_clean_face's_in_r²SCAN_eV": -0.31}, "lines": [{"line": "Si 2p3/2", "atom": "Si1", "which_is": "Si in C2H6ClSi, bonded to 2 C and Cl, and to O of the surface", "atoms_like_it_with_itself": 1, "bond_lengths_ang": {"C": [1.84, 1.86], "Cl": [2.15], "surface O": [1.63]}, "height_over_the_clean_face's_outermost_heavy_atom_ang": 1.6, "binding_energy_eV": {"r²SCAN": 107.22, "HSE06": 107.29, "PBEsol": 107.12}, "shifts": [{"from": "free SiMe2Cl2's Si bonded to 2 C and 2 Cl", "eV": {"r²SCAN": -0.84, "HSE06": -0.82, "PBEsol": -0.87}, "initial-state_part_in_r²SCAN_eV": 0.18, "final-state_part_in_r²SCAN_eV": -1.02}], "in_r²SCAN": {"bader_charge_without_and_with_the_hole_e": [2.9, 2.26], "species'_gain_of_bader_electrons_with_the_hole": 0.29, "correction_for_the_hole's_images_already_included_eV": 2.65}}, {"line": "Cl 2p3/2", "atom": "Cl2", "which_is": "Cl, bonded to 2 Hf of the surface", "atoms_like_it_with_itself": 1, "bond_lengths_ang": {"surface Hf": [2.61, 2.96]}, "height_over_the_clean_face's_outermost_heavy_atom_ang": 0.9, "binding_energy_eV": {"r²SCAN": 203.57, "HSE06": 203.56, "PBEsol": 203.63}, "shifts": [{"from": "free SiMe2Cl2's Cl bonded to Si", "eV": {"r²SCAN": -2.25, "HSE06": -2.24, "PBEsol": -2.18}, "initial-state_part_in_r²SCAN_eV": -0.57, "final-state_part_in_r²SCAN_eV": -1.68}], "in_r²SCAN": {"bader_charge_without_and_with_the_hole_e": [-0.73, 0.01], "species'_gain_of_bader_electrons_with_the_hole": 0.22, "correction_for_the_hole's_images_already_included_eV": 2.45}}, {"line": "C 1s", "atom": "C3", "which_is": "C in C2H6ClSi, bonded to 3 H and Si", "atoms_like_it_with_itself": 2, "bond_lengths_ang": {"H": [1.09, 1.09, 1.09], "Si": [1.84]}, "height_over_the_clean_face's_outermost_heavy_atom_ang": 2.8, "binding_energy_eV": {"r²SCAN": 289.77, "HSE06": 289.82, "PBEsol": 289.8}, "shifts": [{"from": "free SiMe2Cl2's C bonded to 3 H and Si", "eV": {"r²SCAN": -0.75, "HSE06": -0.74, "PBEsol": -0.77}, "initial-state_part_in_r²SCAN_eV": 0.22, "final-state_part_in_r²SCAN_eV": -0.97}], "in_r²SCAN": {"bader_charge_without_and_with_the_hole_e": [-0.79, -1.44], "species'_gain_of_bader_electrons_with_the_hole": 0.13, "range_of_the_like_atoms'_initial-state_shifts_from_this_one_eV": [0.0, 0.11], "correction_for_the_hole's_images_already_included_eV": 2.82}}, {"line": "Cl 2p3/2", "atom": "Cl4", "which_is": "Cl in C2H6ClSi, bonded to Si, and to Hf of the surface", "atoms_like_it_with_itself": 1, "bond_lengths_ang": {"Si": [2.15], "surface Hf": [2.83]}, "height_over_the_clean_face's_outermost_heavy_atom_ang": 1.9, "binding_energy_eV": {"r²SCAN": 205.26, "HSE06": 205.26, "PBEsol": 205.22}, "shifts": [{"from": "free SiMe2Cl2's Cl bonded to Si", "eV": {"r²SCAN": -0.56, "HSE06": -0.54, "PBEsol": -0.59}, "initial-state_part_in_r²SCAN_eV": 0.73, "final-state_part_in_r²SCAN_eV": -1.29}], "in_r²SCAN": {"bader_charge_without_and_with_the_hole_e": [-0.76, 0.0], "species'_gain_of_bader_electrons_with_the_hole": 0.16, "correction_for_the_hole's_images_already_included_eV": 2.65}}, {"line": "Hf 4f7/2", "atom": "Hf5", "which_is": "surface Hf bonded to 6 O, and to Cl of the species", "atoms_like_it_with_itself": 3, "bond_lengths_ang": {"O": [2.05, 2.12, 2.13, 2.16, 2.19, 2.19], "species Cl": [2.61]}, "height_over_the_clean_face's_outermost_heavy_atom_ang": -1.3, "binding_energy_eV": {"r²SCAN": 21.71, "HSE06": 21.68, "PBEsol": 21.37}, "shifts": [{"from": "the substrate's own line", "eV": {"r²SCAN": 0.14, "HSE06": 0.15, "PBEsol": 0.13}, "initial-state_part_in_r²SCAN_eV": 0.11, "final-state_part_in_r²SCAN_eV": 0.03}], "in_r²SCAN": {"bader_charge_without_and_with_the_hole_e": [2.62, 2.74], "range_of_the_like_atoms'_initial-state_shifts_from_this_one_eV": [-0.25, 0.18], "correction_for_the_hole's_images_already_included_eV": 2.25}}, {"line": "O 1s", "atom": "O6", "which_is": "surface O bonded to 2 Hf, and to Si of the species", "atoms_like_it_with_itself": 1, "bond_lengths_ang": {"Hf": [2.14, 2.23], "species Si": [1.63]}, "height_over_the_clean_face's_outermost_heavy_atom_ang": 0.1, "binding_energy_eV": {"r²SCAN": 536.54, "HSE06": 536.53, "PBEsol": 536.61}, "shifts": [{"from": "the substrate's own line", "eV": {"r²SCAN": 1.05, "HSE06": 1.04, "PBEsol": 0.96}, "initial-state_part_in_r²SCAN_eV": 0.36, "final-state_part_in_r²SCAN_eV": 0.69}], "in_r²SCAN": {"bader_charge_without_and_with_the_hole_e": [-1.51, -0.89], "correction_for_the_hole's_images_already_included_eV": 2.45}}], "agreement_of_the_functionals": {"shifts_whose_sign_they_agree_on": 6, "shifts_whose_sign_they_disagree_on": 0, "their_mean_span": "0.05 eV, or 6% of the shifts' mean size"}, "clean_face's_top_atoms'_binding_energies_in_r²SCAN_eV": ["O bonded to 2 Hf, 0.0 Å deep: 534.35", "Hf bonded to 6 O, 1.4 Å deep: 21.67", "O bonded to 3 Hf, 0.5 Å deep: 535.17", "Hf bonded to 7 O, 1.4 Å deep: 21.33", "O bonded to 4 Hf, 2.2 Å deep: 535.37", "O bonded to 3 Hf, 1.0 Å deep: 535.04", "O bonded to 3 Hf, 2.5 Å deep: 535.28"], "structure": {"about": "In Å, with z along the outward normal. The atoms with lines are numbered, and the rest of the species and the slab's nearest atoms follow.", "cell_ang": [[11.87, 0.0, 0.0], [-4.945, 11.033, 0.0], [0.0, 0.0, 23.0]], "atoms": ["Si1 0.00 0.00 0.00", "Cl2 2.04 -2.64 -0.71", "C3 1.38 0.41 1.15", "Cl4 -1.48 1.53 0.26", "Hf5 1.38 -3.74 -2.99", "O6 0.35 0.33 -1.56", "C -0.94 -1.57 0.33", "H -0.79 -1.89 1.37", "H -2.00 -1.43 0.16", "H -0.56 -2.39 -0.28", "H 1.75 1.42 0.95", "H 2.20 -0.30 1.01", "H 1.05 0.36 2.19", "O -0.56 -4.25 -2.55", "O 1.72 -5.75 -3.59", "O 2.57 -2.17 -3.80", "Hf 1.50 -0.39 -3.21", "O 3.41 -4.29 -2.47", "O 0.95 -3.84 -5.14", "O 0.16 -1.93 -3.06", "Hf -1.30 1.43 -2.57", "O -2.39 -0.47 -2.23", "O -0.24 0.66 -4.09", "O 0.12 2.98 -2.53", "Hf -1.81 -2.54 -2.85", "Hf 4.39 -2.31 -2.48", "O 3.28 -0.34 -2.16", "O 2.59 -7.76 -2.16", "O 2.41 1.58 -3.62", "Hf 2.08 -5.67 -5.66", "Hf 2.25 -2.26 -5.93", "O -3.01 -4.08 -2.11", "O 3.37 -4.10 -5.85", "Hf 3.83 -6.24 -2.85"]}, "run_times": ["the ground state of a slab in VASP, in PBEsol and then r²SCAN and then HSE06, with its answer to a field (119 atoms): 2,280 s on 16 vCPUs (AMD EPYC).", "a core hole of a slab in VASP, in PBEsol and then r²SCAN and then HSE06, 6 runs (119 atoms): 1,435 to 2,492 s each on 16 vCPUs (AMD EPYC, Intel Xeon)."]}